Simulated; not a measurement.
{"material": "Hf0.5Zr0.5O2 with La on 6.25% of the cation sites and compensating vacancies on 1.56% of the O sites, as a (111) film at 0% biaxial strain", "series": ["Hf0.5Zr0.5O2 with 2 X on cation sites and 1 anion vacancy, in a cell of 32 formula units, as a (111) film at 0% strain: the element X changes", "Fluorite oxides with 2 La on cation sites and 1 anion vacancy, in a cell of 32 formula units, as a (111) film at 0% strain: the host changes", "Hf0.5Zr0.5O2 with 2n La on cation sites and n anion vacancies, in a cell of 32 formula units, as a (111) film at 0% strain: the number n changes", "Hf0.5Zr0.5O2 with 2 La on cation sites and 1 anion vacancy, in a cell of 32 formula units, as a (111) film: the strain changes"], "method": "Plane-wave PAW DFT in our DFT code, with static nuclei, in a neutral periodic cell of 32 formula units, Hf15Zr15La2O63. Structures were searched with the learned potential PET-MAD, which also proposed the steps, and relaxed on r²SCAN+rVV10's forces at the k-point (¼, ¼, ¼). Values in r²SCAN, PBEsol and LDA are each relaxed again in that functional, on its own lattice, and HSE06's are single points on the r²SCAN+rVV10 structures. Energies, gaps and charges are taken on four k-points that include Γ, after a search for lower electronic states, which also tries spin in the main method, and in the others if the gap is narrow. A gap is between the last filled and the first empty level there, a defect's included. The smooth cutoff is centred at 570 eV, or 510 eV in HSE06. The film is a bulk cell with no surfaces, whose plane is held at this strain from the same composition's stress-free polar phase (positive is tensile). It can stretch and shear out of that plane. The polar phase's long axis is a, its polar and spacer layers alternate along b, and its polar axis is c. Space groups are those of the pure oxides. Each phase was tested for a plateau by relaxing its atoms further, towards 0.001 eV/Å, and then its cell if they moved, and any fall of over 0.5 meV per formula unit was kept. The cations are in one fixed quasi-random arrangement. Coordinations are Hoppe's effective ones, with their weighted bond lengths. PET-MAD tried each compensating vacancy or guest anion on each site in turn, separately in each stress-free phase. The search for the tetragonal phase leans against forms in which Hf and Zr lose their eighth bond, and of two searches for a sevenfold phase, one that keeps it whole is preferred to one that half collapses. Each rival phase is clamped to the same plane, in the lowest of the orientations that fit it best. The polar phase has the film's named orientation, and is listed again in its own lowest one, which is the fair match for its rivals. Lattices are in the first one's axes. The orientations that are tried follow the pure phase's shape and symmetry, so with dopants or vacancies an untried one can lie lower. The other methods keep the main one's orientations, which needn't be their lowest, as the functionals differ in how far they favour a denser one. A phase that wasn't found may last in an orientation that fits less well. Two cells' levels are lined up by the mean electrostatic potential at their O atoms. There is no vibrational, surface or interface energy.", "known_errors": ["The checks against measurements give mean differences, for r²SCAN+rVV10 unless another method is named. Our marks were set beforehand. A value's is in brackets, and changes between compositions or stresses have to be within 50% of their size, with 80% going the right way.", "The polar phase's lattice constants, against measured ones of HfO2 with Ce, Y or Zr and of ZrO2: 0.6% off on 16 values (mark 1%). This met our marks.", "The HSE06 gap, against a film of Hf0.5Zr0.5O2: 6% too high on 1 value (mark 10%). This met our marks.", "The tetragonal phase's energy over the monoclinic's at 0 K, against the heats of that change in hot HfO2 and ZrO2: 28% too high on 2 values (mark 30%); the change is 98% off. This missed our marks.", "Whether the dopants with which one lab found a high remanent polarisation (Y, La, Sr, Ba, Nd, Sm and Er) favour polar over monoclinic HfO2, at 6.25%, more than those with a low one (Al, Ga, In, Mg, Co and Ni): 42 of 42 pairs go the right way. This met our marks. The order within either group wasn't tested.", "Which way HfO2's phases move with more Y, Sr, Ba, Mg or Ce, against experiment: 5 of 6 go the right way. This met our marks. The wrong one is Mg's.", "Other dopants weren't checked, nor the effects of vacancies or strain.", "VASP's r²SCAN+rVV10 differs by 6% on 23 energies (of 36 meV per formula unit on average).", "In undoped crystals, on 33 energies (of 47 meV per formula unit on average), the differences from the RPA are 6% for r²SCAN+rVV10, 33% for r²SCAN, 13% for PBEsol, 35% for LDA and 50% for HSE06.", "A doped cell's stress-free phases are searched twice, the second time harder. So a lower form may remain.", "Another quasi-random arrangement of the dopants changed 84 energies between phases by 24% on average, and 28 meV per formula unit at most."], "doubts": ["Some of these results are doubtful; see the notes after them."], "energy_over_the_polar_phase_meV_per_formula_unit": {"monoclinic (P2₁/c)": {"r²SCAN+rVV10": 64.8, "r²SCAN": 65.1, "PBEsol": 59.4, "LDA": 63.4, "HSE06": 76.2, "methods_agree_on_the_sign": "yes"}, "antipolar orthorhombic (Pbca)": {"r²SCAN+rVV10": -10.2, "r²SCAN": -6.4, "PBEsol": -7.5, "LDA": -9.7, "HSE06": -3.4, "methods_agree_on_the_sign": "yes"}, "tetragonal (P4₂/nmc)": {"r²SCAN+rVV10": 17.4, "r²SCAN": 18.9, "PBEsol": 15.3, "LDA": 6.2, "HSE06": 16.8, "methods_agree_on_the_sign": "yes"}, "best-oriented polar": {"r²SCAN+rVV10": 0.0, "r²SCAN": 0.0, "PBEsol": 0.0, "LDA": 0.0, "HSE06": 0.0, "methods_agree_on_the_sign": "too close to tell"}}, "lowest_of_these": {"r²SCAN+rVV10": "antipolar", "r²SCAN": "antipolar", "PBEsol": "antipolar", "LDA": "antipolar", "HSE06": "antipolar"}, "changes": {"from": "Hf0.5Zr0.5O2 with La on 6.25% of the cation sites and compensating vacancies on 1.56% of the O sites, stress-free", "the monoclinic (P2₁/c) phase's energy over that of the polar phase in the film's named orientation, in meV per formula unit": {"r²SCAN+rVV10": 76.3, "r²SCAN": 91.2, "PBEsol": 87.4, "LDA": 79.4, "HSE06": 111.1, "methods_agree_on_the_sign": "yes"}, "the antipolar orthorhombic (Pbca) phase's energy over that of the polar phase in the film's named orientation, in meV per formula unit": {"r²SCAN+rVV10": -0.6, "r²SCAN": -0.4, "PBEsol": -0.4, "LDA": -0.5, "HSE06": -0.1, "methods_agree_on_the_sign": "too close to tell"}, "the tetragonal (P4₂/nmc) phase's energy over that of the polar phase in the film's named orientation, in meV per formula unit": {"r²SCAN+rVV10": 0.3, "r²SCAN": 0.1, "PBEsol": 0.9, "LDA": 1.3, "HSE06": 0.0, "methods_agree_on_the_sign": "too close to tell", "note": "In the other case the tetragonal cell has lost many of its eighth bonds."}, "the polar phase's gap, in eV": {"r²SCAN+rVV10": 0.0, "r²SCAN": 0.0, "PBEsol": -0.01, "LDA": 0.0, "HSE06": 0.0, "methods_agree_on_the_sign": "too close to tell"}, "the polar phase's last filled and first empty levels, in eV": {"HSE06": [0.0, 0.0]}}, "phases": {"polar orthorhombic (Pca2₁)": {"search": "PET-MAD relaxed 17 starts, of which 17 kept this phase, and r²SCAN+rVV10 refined 1.", "r²SCAN+rVV10": {"a_b_c_A": [5.277, 5.068, 5.114], "volume_per_cation_site_A3": 34.19, "by_element": {"La": {"coordination": 6.5, "bond_A": 2.394, "bader_charge_e": 2.14}, "Hf": {"coordination": 6.7, "bond_A": 2.133, "bader_charge_e": 2.73}, "Zr": {"coordination": 6.5, "bond_A": 2.141, "bader_charge_e": 2.68}, "O": {"coordination": 3.3, "bond_A": 2.142, "bader_charge_e": -1.36}}, "mean_anion_shifts_from_fluorite_A": {"tetragonal_along_a": 0.35, "polar_along_c": 0.276, "antipolar_along_c": 0.275}, "mean_stress_in_the_plane_GPa": 0.2, "rms_shift_from_the_pure_phase_A": 0.13}, "r²SCAN": {"a_b_c_A": [5.294, 5.081, 5.129]}, "PBEsol": {"a_b_c_A": [5.267, 5.063, 5.107]}, "LDA": {"a_b_c_A": [5.22, 5.024, 5.065]}, "gap_eV": {"r²SCAN+rVV10": 3.94, "r²SCAN": 3.98, "PBEsol": 3.47, "LDA": 3.45, "HSE06": 5.01}, "lowest_sites_found": [{"what": "anion vacancy", "bonded_sites": ["Hf", "La", "Zr"], "nearest_dopant_A": 2.0}]}, "monoclinic (P2₁/c)": {"search": "PET-MAD relaxed 19 starts, of which 17 kept this phase, and r²SCAN+rVV10 refined 1.", "r²SCAN+rVV10": {"a_b_c_A": [5.094, 5.297, 4.951], "angles_deg": [89.1, 94.0, 89.5], "volume_per_cation_site_A3": 33.32, "by_element": {"La": {"coordination": 6.1, "bond_A": 2.366, "bader_charge_e": 2.12}, "Hf": {"coordination": 6.6, "bond_A": 2.115, "bader_charge_e": 2.71}, "Zr": {"coordination": 6.5, "bond_A": 2.127, "bader_charge_e": 2.67}, "O": {"coordination": 3.3, "bond_A": 2.123, "bader_charge_e": -1.35}}, "mean_stress_in_the_plane_GPa": -7.7}, "r²SCAN": {"a_b_c_A": [5.116, 5.31, 4.963], "angles_deg": [89.1, 94.0, 89.5]}, "PBEsol": {"a_b_c_A": [5.087, 5.294, 4.94], "angles_deg": [89.1, 94.0, 89.5]}, "LDA": {"a_b_c_A": [5.035, 5.255, 4.903], "angles_deg": [89.1, 94.1, 89.5]}, "gap_eV": {"r²SCAN+rVV10": 3.91, "r²SCAN": 3.97, "PBEsol": 3.44, "LDA": 3.4, "HSE06": 4.96}, "last_filled_and_first_empty_levels'_shifts_from_the_polar_phase_eV": {"HSE06": [-0.02, -0.06]}, "lowest_sites_found": [{"what": "anion vacancy", "bonded_sites": ["Hf", "La", "Zr"], "nearest_dopant_A": 2.0}]}, "antipolar orthorhombic (Pbca)": {"search": "PET-MAD relaxed 22 starts, of which 22 kept this phase, and r²SCAN+rVV10 refined 3.", "r²SCAN+rVV10": {"a_b_c_A": [5.272, 5.043, 5.104], "angles_deg": [90.3, 90.1, 90.4], "volume_per_cation_site_A3": 33.92, "by_element": {"La": {"coordination": 6.5, "bond_A": 2.389, "bader_charge_e": 2.14}, "Hf": {"coordination": 6.8, "bond_A": 2.134, "bader_charge_e": 2.73}, "Zr": {"coordination": 6.6, "bond_A": 2.146, "bader_charge_e": 2.68}, "O": {"coordination": 3.4, "bond_A": 2.144, "bader_charge_e": -1.36}}, "mean_stress_in_the_plane_GPa": 0.0}, "r²SCAN": {"a_b_c_A": [5.284, 5.058, 5.12], "angles_deg": [90.3, 90.2, 90.4]}, "PBEsol": {"a_b_c_A": [5.263, 5.038, 5.097], "angles_deg": [90.3, 90.1, 90.3]}, "LDA": {"a_b_c_A": [5.22, 4.999, 5.054], "angles_deg": [90.3, 90.1, 90.3]}, "gap_eV": {"r²SCAN+rVV10": 4.09, "r²SCAN": 4.14, "PBEsol": 3.61, "LDA": 3.58, "HSE06": 5.15}, "last_filled_and_first_empty_levels'_shifts_from_the_polar_phase_eV": {"HSE06": [-0.04, 0.1]}, "lowest_sites_found": [{"what": "anion vacancy", "bonded_sites": ["Hf", "La", "Zr"], "nearest_dopant_A": 2.0}]}, "tetragonal (P4₂/nmc)": {"search": "PET-MAD relaxed 19 starts, of which 17 kept this phase, and r²SCAN+rVV10 refined 3.", "r²SCAN+rVV10": {"a_b_c_A": [5.222, 5.119, 5.109], "angles_deg": [89.4, 90.7, 90.1], "volume_per_cation_site_A3": 34.13, "by_element": {"La": {"coordination": 7.1, "bond_A": 2.425, "bader_charge_e": 2.15}, "Hf": {"coordination": 6.4, "bond_A": 2.127, "bader_charge_e": 2.73}, "Zr": {"coordination": 6.7, "bond_A": 2.158, "bader_charge_e": 2.69}, "O": {"coordination": 3.3, "bond_A": 2.151, "bader_charge_e": -1.36}}, "mean_stress_in_the_plane_GPa": 1.1, "rms_shift_from_the_pure_phase_A": 0.25, "share_of_Hf_and_Zr_with_eight_bonds_of_those_that_vacancies_allow": 0.61}, "r²SCAN": {"a_b_c_A": [5.247, 5.131, 5.12], "angles_deg": [89.5, 90.6, 90.0]}, "PBEsol": {"a_b_c_A": [5.208, 5.111, 5.101], "angles_deg": [89.4, 90.7, 90.2]}, "LDA": {"a_b_c_A": [5.15, 5.07, 5.062], "angles_deg": [89.4, 90.8, 90.3]}, "gap_eV": {"r²SCAN+rVV10": 4.45, "r²SCAN": 4.5, "PBEsol": 3.99, "LDA": 3.97, "HSE06": 5.6}, "last_filled_and_first_empty_levels'_shifts_from_the_polar_phase_eV": {"HSE06": [-0.06, 0.54]}, "lowest_sites_found": [{"what": "anion vacancy", "bonded_sites": ["Hf", "La", "Zr", "Zr"], "nearest_dopant_A": 2.1}]}, "best-oriented polar": {"search": "PET-MAD relaxed 20 starts, of which 20 kept this phase, and r²SCAN+rVV10 refined 2.", "r²SCAN+rVV10": {"a_b_c_A": [5.277, 5.068, 5.114], "volume_per_cation_site_A3": 34.19, "by_element": {"La": {"coordination": 6.5, "bond_A": 2.394, "bader_charge_e": 2.14}, "Hf": {"coordination": 6.7, "bond_A": 2.133, "bader_charge_e": 2.73}, "Zr": {"coordination": 6.5, "bond_A": 2.141, "bader_charge_e": 2.68}, "O": {"coordination": 3.3, "bond_A": 2.142, "bader_charge_e": -1.36}}, "mean_stress_in_the_plane_GPa": 0.2}, "r²SCAN": {"a_b_c_A": [5.294, 5.081, 5.129]}, "PBEsol": {"a_b_c_A": [5.267, 5.063, 5.107]}, "LDA": {"a_b_c_A": [5.22, 5.024, 5.065]}, "gap_eV": {"r²SCAN+rVV10": 3.94, "r²SCAN": 3.98, "PBEsol": 3.47, "LDA": 3.45, "HSE06": 5.0}, "last_filled_and_first_empty_levels'_shifts_from_the_polar_phase_eV": {"HSE06": [0.0, 0.0]}}, "non-polar orthorhombic (Pbcn)": {"not_found": "It wasn't found without stress, so it wasn't tried as a film."}}, "r²SCAN+rVV10_structure_of_the_polar_phase": {"cell_A": [[10.554, 0.004, 0.011], [-0.009, 10.136, 0.011], [-0.009, 0.004, 10.227]], "fractional_positions": {"La": "0.0067 0.0000 0.0062; 0.2472 0.4926 0.2486", "Hf": "0.0156 0.0101 0.4995; 0.9799 0.2431 0.7514; 0.0163 0.5107 0.5032; 0.9873 0.7398 0.2525; 0.2641 0.2395 0.5069; 0.2659 0.7439 0.4999; 0.5020 0.2365 0.2600; 0.4850 0.2420 0.7521; 0.5137 0.5112 0.9946; 0.5137 0.5126 0.4961; 0.4854 0.7475 0.2481; 0.7329 0.0092 0.7511; 0.7617 0.2463 0.0007; 0.7665 0.2423 0.5038; 0.7651 0.7370 0.9952", "Zr": "0.9799 0.2478 0.2556; 0.0112 0.5115 0.9998; 0.9823 0.7382 0.7453; 0.2369 0.0149 0.2574; 0.2332 0.0053 0.7435; 0.2609 0.2334 0.9817; 0.2336 0.5093 0.7495; 0.2666 0.7423 0.9971; 0.5154 0.0083 0.0019; 0.5166 0.0069 0.5028; 0.4842 0.7418 0.7482; 0.7404 0.0085 0.2498; 0.7330 0.5148 0.2513; 0.7309 0.5079 0.7463; 0.7658 0.7448 0.4998", "O": "0.1460 0.1631 0.1345; 0.1160 0.1506 0.3793; 0.1301 0.1448 0.6238; 0.1231 0.1540 0.8652; 0.0498 0.4146 0.1827; 0.1741 0.4050 0.4531; 0.0613 0.4142 0.6913; 0.1895 0.4164 0.9531; 0.1260 0.6617 0.1200; 0.1161 0.6472 0.3794; 0.1351 0.6440 0.6235; 0.1153 0.6392 0.8707; 0.0737 0.9147 0.2139; 0.1897 0.9193 0.4440; 0.0636 0.9097 0.6790; 0.1932 0.9038 0.9158; 0.3868 0.1418 0.1267; 0.3722 0.1136 0.3768; 0.3857 0.1097 0.6249; 0.3686 0.1000 0.8721; 0.4155 0.3546 0.4090; 0.3132 0.3361 0.6851; 0.4279 0.3442 0.9254; 0.3924 0.6221 0.1168; 0.3742 0.6210 0.3785; 0.3811 0.6037 0.6235; 0.3670 0.6065 0.8720; 0.3247 0.8578 0.1705; 0.4319 0.8490 0.4237; 0.3202 0.8400 0.6743; 0.4396 0.8410 0.9258; 0.6359 0.1454 0.1289; 0.6217 0.1439 0.3817; 0.6352 0.1456 0.6297; 0.6109 0.1450 0.8792; 0.5370 0.4108 0.1743; 0.6716 0.4045 0.4239; 0.5618 0.4071 0.6720; 0.6760 0.4088 0.9264; 0.6343 0.6434 0.1245; 0.6155 0.6473 0.3740; 0.6304 0.6426 0.6218; 0.6168 0.6454 0.8731; 0.5712 0.9135 0.1809; 0.6835 0.9097 0.4275; 0.5673 0.9101 0.6786; 0.6849 0.9125 0.9308; 0.8748 0.1239 0.1362; 0.8665 0.1075 0.3814; 0.8839 0.1065 0.6258; 0.8534 0.1189 0.8691; 0.8023 0.3495 0.1778; 0.9249 0.3467 0.4322; 0.8147 0.3418 0.6778; 0.9330 0.3387 0.9331; 0.8803 0.6115 0.1236; 0.8660 0.6082 0.3730; 0.8809 0.6053 0.6224; 0.8613 0.5943 0.8728; 0.8280 0.8504 0.1666; 0.9329 0.8412 0.4316; 0.8133 0.8420 0.6770; 0.9245 0.8197 0.9158"}}, "notes_on_the_results": {"doubts": ["The cell that is listed as the monoclinic phase is strongly distorted, and lies 25% of the way to the polar phase.", "The cell that is listed as tetragonal is so only on average. It has distorted with the cell's own period, and only 61% of the Hf and Zr that could have eight bonds keep them. An undistorted tetragonal phase would lie higher."]}, "run_times": ["one phase's search with PET-MAD, and its r²SCAN+rVV10 relaxations in our DFT code, 10 runs (95 atoms): 592 to 3,458 s each on 4 vCPUs (AMD EPYC).", "tighter r²SCAN+rVV10 relaxations of the phases in our DFT code, 6 runs (95 atoms): 74 to 269 s each on 8 vCPUs (AMD EPYC, Intel Xeon).", "one phase's r²SCAN+rVV10 relaxations in our DFT code as a clamped film, with starts and steps from PET-MAD, 5 runs (95 atoms): 138 to 438 s each on 8 vCPUs (AMD EPYC, Intel Xeon).", "r²SCAN+rVV10 single points in our DFT code, with a search for lower electronic states and Bader charges (95 atoms): 5,188 s on 8 vCPUs (Intel Xeon).", "the phases, bands and saddle relaxed again in r²SCAN, in our DFT code, with steps from PET-MAD (95 atoms): 2,922 s on 8 vCPUs (Intel Xeon).", "tighter r²SCAN relaxations of the phases in our DFT code (95 atoms): 362 s on 8 vCPUs (AMD EPYC).", "r²SCAN single points in our DFT code, with a search for lower electronic states (95 atoms): 2,399 s on 8 vCPUs (Intel Xeon).", "the phases, bands and saddle relaxed again in PBEsol, in our DFT code, with steps from PET-MAD (95 atoms): 4,584 s on 8 vCPUs (Intel Xeon).", "tighter PBEsol relaxations of the phases in our DFT code (95 atoms): 640 s on 8 vCPUs (Intel Xeon).", "PBEsol single points in our DFT code, with a search for lower electronic states (95 atoms): 332 s on 8 vCPUs (Intel Xeon).", "the phases, bands and saddle relaxed again in LDA, in our DFT code, with steps from PET-MAD (95 atoms): 5,477 s on 8 vCPUs (Intel Xeon).", "tighter LDA relaxations of the phases in our DFT code (95 atoms): 180 s on 8 vCPUs (Intel Xeon).", "LDA single points in our DFT code, with a search for lower electronic states (95 atoms): 322 s on 8 vCPUs (Intel Xeon).", "HSE06 single points in our DFT code, with a search for lower electronic states (95 atoms): 2,778 s on 16 vCPUs (AMD EPYC)."]}